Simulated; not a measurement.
{"formula": "Mg3In2S6", "space_group": "R3", "property": "band gap under pressure", "method": {"name": "r²SCAN+rVV10, from cells of slightly less and more volume with the shape and atoms relaxed, at 0 K", "program": "dft", "known_error": "In our tests of r²SCAN on nine mostly stiff crystals without moments, the gap's dE/d ln V was on average 1.0 eV from the measured one and its dE/dP 7 meV per GPa, though a soft crystal's error per GPa can be many times that."}, "notes": ["The remaining notes are on the crystal's structure and ground state.", "The gap in r²SCAN+rVV10 is typically 20 to 30% too narrow, by our tests."], "caution": "Some of these results are doubtful; see the notes after them.", "values": {"gap_slope_with_pressure_meV_per_GPa": 19.5, "gap_slope_with_log_volume_eV": -0.76, "least_direct_gap_slope_with_log_volume_eV": -0.76, "hydrostatic_bulk_modulus_GPa": 39.1}, "structure": {"cell": {"a": 6.942, "c": 19.256}, "sites": [["Mg", "9b", 0.0017, 0.321, 0], ["In", "3a", 0, 0, 0.1631], ["In", "3a", 0, 0, 0.5002], ["S", "3a", 0, 0, 0.294], ["S", "3a", 0, 0, 0.6294], ["S", "3a", 0, 0, 0.9594], ["S", "9b", 0.0149, 0.3456, 0.4613]], "relaxed_in": "r²SCAN+rVV10", "starting_structure": "a calculated one, made by putting other elements into a structure from the Materials Project or the Crystallography Open Database and relaxing it with the learned potential PET-OMat"}, "ground_state": {"method": "r²SCAN+rVV10", "program": "dft", "energy_above_hull_meV_per_atom": 78, "band_gap_eV": 2.06, "magnetic_order": "none"}, "notes_on_the_results": {"notes": ["With 2% less and more volume (steps of 0.02 in ln V), and the shape and atoms relaxed, the pressure changes by +0.81 and −0.75 GPa, which is a bulk modulus of 39.1 GPa. Each 1% of volume changes a by 0.34% and c by 0.31%.", "The r²SCAN+rVV10 gap changes by +14 meV when squeezed and by −16 meV when stretched, so dE/d ln V is −0.76 eV and dE/dP is 19.5 meV per GPa.", "The gap stays direct, so the least direct gap has nearly the same slope.", "A slope of under 1 eV in the volume is within the method's error, so even its sign is unsure."]}, "run_times": {"this_property": ["r²SCAN+rVV10 relaxation in a fixed cell, 7 runs (11 atoms, 162 k-points): from 11 s (2 steps) to 21 s (5 steps) on 16 vCPUs (AMD EPYC), summing to 1.7 min.", "r²SCAN+rVV10 single point with band energies, 3 runs (11 atoms, 50 k-points, bands at 35 k-points): 17 to 18 s each on 4 vCPUs (AMD EPYC), summing to 52 s.", "Together these used 30 vCPU-minutes."]}}